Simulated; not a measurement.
{"formula": "MgZnSnSe4", "space_group": "I-4", "property": "orbital make-up of the electronic states", "method": {"name": "r²SCAN+rVV10, with Löwdin's projections of the states", "program": "our DFT code", "known_error": "In our tests on 61 crystals, our DFT code and VASP agreed within 0.05 eV on a centre and 1 point on a share nine times in ten, but another choice of orbitals often changes a share by 10 to 60% of itself, and typically moves a centre by 0.1 eV, or by 0.3 for an early metal's d and 0.7 for a metal's p."}, "notes": ["Our DFT code projects the states on free atoms' orbitals, made orthogonal by Löwdin's method, and our own script averages over energy, so counts and shares are approximate.", "A shell's centre is the mean energy of the middle 80% of its filled states, over all its element's atoms, and its marks are the means around their 10% and 90% points. Its count includes its share of the bonds, so a formally empty shell has one too.", "In our tests against measurement (in arXiv:1505.05245 and arXiv:2007.11150), r²SCAN put the d states of Zn and Cd 1.6 to 3.2 eV too high.", "Energies are from the valence-band top, and states are counted down to −17 eV. A shell may have gaps between its marks, so its centre is a mean and needn't be a level. Weight in a distant band can pull a mark far out, and the centre too.", "The shares of the highest filled and the lowest empty state are means over any states that are degenerate with them. Those within 0.3 eV can differ, since a flatter band nearby can outweigh that state.", "The rest of the states lies in shells that aren't named, such as most elements' outer s, or in no orbital, as between the atoms. Most metals' empty p shells aren't projected on, so their neighbours' counts and shares take in part of that weight.", "These states are calculated without spin–orbit coupling, which would split Se 4p and Sn 5p.", "The remaining notes are on the crystal's structure and ground state.", "The gap in r²SCAN+rVV10 is typically 20 to 30% too narrow, by our tests.", "With spin–orbit coupling a gap in r²SCAN+rVV10 is usually too narrow, so it needn't be nearer the real one than the gap without."], "structure": {"cell": {"a": 5.737, "c": 11.21}, "sites": [["Mg", "2a", 0, 0, 0], ["Zn", "2c", 0, 0.5, 0.25], ["Sn", "2b", 0, 0, 0.5], ["Se", "8g", 0.2352, 0.259, 0.6395]], "relaxed_in": "r²SCAN+rVV10", "starting_structure": "a calculated one from the Alexandria database"}, "values": {"filled_shells": {"Zn 3d": {"electrons_per_atom": 10.0, "centre_eV": -6.14, "lower_mark_eV": -6.3, "upper_mark_eV": -5.8}, "Sn 5s": {"electrons_per_atom": 1.3, "centre_eV": -7.84, "lower_mark_eV": -13.1, "upper_mark_eV": -5.4}, "Sn 5p": {"electrons_per_atom": 2.1, "centre_eV": null, "lower_mark_eV": null, "upper_mark_eV": -1.7}, "Se 4p": {"electrons_per_atom": 4.9, "centre_eV": -2.0, "lower_mark_eV": -4.6, "upper_mark_eV": -0.5}}, "shares_within_0.3_eV_of_the_valence_band_top_percent": {"Se 4p": 94, "Zn 3d": 2, "Sn 5p": 1, "the rest": 3}, "shares_within_0.3_eV_of_the_conduction_band_bottom_percent": {"Se 4p": 44, "Sn 5s": 25, "Sn 5p": 1, "the rest": 30}, "shares_of_the_highest_filled_state_percent": {"Se 4p": 95, "Zn 3d": 2, "the rest": 2}, "shares_of_the_lowest_empty_state_percent": {"Se 4p": 38, "Sn 5s": 24, "the rest": 38}}, "ground_state": {"method": "r²SCAN+rVV10", "program": "our DFT code", "energy_above_hull_meV_per_atom": 43, "magnetic_order": "none"}, "notes_on_the_results": {"notes": ["Part of Sn 5p lies far down, among the s bands, which pull its lower mark down to −12.4 eV, and can pull its centre too, which comes out at −4.90 eV, so neither is given as a value."]}, "run_times": {"this_property": ["Our DFT code, r²SCAN+rVV10 single point with density of states (7 atoms, 5×5×5 k-mesh, 11×11×11 k-mesh for the density of states): 21 s on 16 vCPUs (AMD EPYC)."]}}